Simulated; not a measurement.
{"formula": "AgSe2Br", "space_group": "P2_1/c", "property": "relaxed structure and formation energy", "method": {"name": "r²SCAN+rVV10", "program": "dft", "known_error": "On layered crystals in our tests, it missed measured formation enthalpies by 0.08 eV per atom and volumes by 1.9% on average. Its competing phases and elements may have used any of our builds. Put on one zero, their energies agreed within 0.13 meV per atom in nine of ten, but about one magnetic run in fifty ended in another state."}, "notes": ["The hull is built from a list of measured and predicted phases of these elements, in the same method. Most of those were relaxed by a learned potential and then loosely by DFT, which in a few left the potential's cell as it was.", "In our tests the cohesive energies of 22 transition metals missed by 0.4 eV per atom on average, and a compound carries its elements' errors in proportion.", "A label such as Se1 counts that element's sites, in the structure's order.", "The formation energy is relative to fcc Ag, trigonal Se and solid Br₂.", "Our list of phases has no other structure of this formula, so none was compared.", "r²SCAN+rVV10 puts Cu's and Ag's filled d levels too high, so such a compound's gap is typically 0.6 to 1.1 eV too narrow, and can close."], "structure": {"cell": {"a": 8.491, "b": 4.347, "c": 12.943, "beta": 117.87}, "sites": [["Ag", "4e", 0.1937, 0.0408, 0.2635], ["Se", "4e", 0.3058, 0.0184, 0.6584], ["Se", "4e", 0.4646, 0.6473, 0.3511], ["Br", "4e", 0.1132, 0.1613, 0.9107]], "relaxed_in": "r²SCAN+rVV10", "before_relaxation": {"source": "a guess, made by putting other elements into another crystal's structure, and relaxing or resizing it with learned potentials", "space_group": "P2_1/c", "cell": {"a": 8.159, "b": 4.973, "c": 12.737, "beta": 115.66}, "sites": [["Ag", "4e", 0.1755, 0.0956, 0.2443], ["Se", "4e", 0.3166, 0.0271, 0.6557], ["Se", "4e", 0.4315, 0.7112, 0.3351], ["Br", "4e", 0.1129, 0.1672, 0.9101]]}}, "values": {"formation_energy_eV_per_atom": -0.198, "energy_above_hull_meV_per_atom": 20, "cohesive_energy_eV_per_atom": 2.71, "band_gap_eV": 1.53, "gap_is_direct": false, "least_direct_gap_eV": 1.56, "density_g_per_cm3": 5.44, "volume_Å3_per_atom": 26.39, "magnetic_order": "none", "dimensions_of_bonding": 2, "is_polar": false, "nearest_neighbours_Å": {"Se–Se": 2.33, "Ag–Br": 2.64}, "neighbours": {"Ag": "2 Br at 2.64 and 2.67 Å and 4 Se (2 at 2.66 to 2.76 and 2 at 3.14 to 3.33 Å) [2 more Se at 3.85 to 3.89 Å]", "Se1": "2 Se at 2.33 and 2.48 Å (99° apart) and 2 Ag at 2.76 and 3.14 Å", "Se2": "2 Se at 2.33 and 2.48 Å and 2 Ag at 2.66 and 3.33 Å", "Br": "2 Ag at 2.64 and 2.67 Å (92° apart)"}, "shortest_distances_of_other_pairs_Å": {"Ag–Ag": 3.82}, "lowest_mixture_of_other_formulas": [{"formula": "AgBr", "space_group": "Fm-3m", "share_of_atoms": 0.5, "formation_energy_eV_per_atom": -0.436, "structure_is_from": "the Materials Project"}, {"formula": "Se", "share_of_atoms": 0.5}], "energy_above_that_mixture_meV_per_atom": 20}, "notes_on_the_results": {"notes": ["DFT reaches this structure both by itself and after a learned potential has taken the relaxation's first steps. No distortion of lower symmetry was looked for, except any that an order of spins or orbitals brings, so the crystal may be unstable against one.", "Through its 4 Se and 2 Br, Ag shares edges with 2 Ag, and corners with 2 Ag (Ag–Br–Ag 92°).", "The strongest bonds, judged by their lengths, form layers, and the shortest contact between those is Se–Br at 3.16 Å.", "No moments survive from a start with parallel spins.", "The band gap is indirect, from a point near k = (0.48, 0.11, 0.03) to the zone-boundary point k = (0.5, 0, 0). At their nearest, the two edges' k-points lie 0.16 Å⁻¹ apart. The least direct gap lies at a point near k = (0.5, 0.05, −0.01). Here k is in the reciprocal axes of the conventional cell."]}, "run_times": {"relaxation_and_ground_state": ["The learned potential PET-MAD, first guess at the structure, which DFT may not use (16 atoms): 12 s on 4 vCPUs (AMD EPYC).", "r²SCAN+rVV10 single point, 2 runs (16 atoms, 24 k-points, spin-polarised): 5 to 11 s each on 16 vCPUs.", "r²SCAN+rVV10 relaxation, 4 runs (16 atoms): from 20 s (100 k-points, 2 steps) to 49 s (18 k-points, 13 steps) on 16 vCPUs (Intel Xeon), summing to 2.1 min.", "r²SCAN+rVV10 single point with band energies, 3 runs (16 atoms, 24 k-points): from 12 s (bands at 73 k-points) to 17 s (bands at 45 k-points) on 16 vCPUs, summing to 45 s.", "Together these used 50 vCPU-minutes."]}}